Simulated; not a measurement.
{"formula": "C12H16Br2N2Na2O7S2", "space_group": "C2", "property": "spin–orbit splittings at the band edges", "method": {"name": "r²SCAN with spin–orbit coupling", "program": "dft", "known_error": "In our tests on 11 semiconductors with no atom heavier than tellurium, r²SCAN's split-off energies were typically 5% under the measured ones (in Carrier and Wei, arXiv:cond-mat/0403409), while its gaps are usually too narrow, and its spin splittings have had only one test against measurement (Sakano et al., arXiv:1205.3005)."}, "notes": ["The bands, and so the gap, were made self-consistent with spin–orbit coupling, with no atom moved.", "Coordinates of k are in the reciprocal axes of the conventional cell.", "The remaining notes are on the crystal's structure and ground state.", "The gap in r²SCAN+rVV10 is typically 20 to 30% too narrow, by our tests."], "structure": {"cell": {"a": 10.14, "b": 6.647, "c": 14.573, "beta": 106.31}, "sites": [["Na", "4c", 0.1326, 0.0007, 0.9574], ["C", "4c", 0.0638, 0.1669, 0.3117], ["C", "4c", 0.0651, 0.073, 0.3969], ["C", "4c", 0.1849, 0.1796, 0.2848], ["C", "4c", 0.1932, 0.5042, 0.5734], ["C", "4c", 0.1926, 0.6, 0.6583], ["C", "4c", 0.1867, -0.0088, 0.4545], ["O", "2a", 0, 0.7383, 0], ["O", "4c", 0.0951, 0.1418, 0.1002], ["O", "4c", 0.1907, 0.334, 0.9203], ["O", "4c", 0.1851, 0.8179, 0.8322], ["N", "4c", 0.0789, 0.4768, 0.1583], ["H", "4c", 0.0337, 0.6457, 0.054], ["H", "4c", 0.0311, 0.227, 0.7344], ["H", "4c", -0.0299, 0.0618, 0.4167], ["H", "4c", 0.0998, 0.4382, 0.5284], ["H", "4c", 0.0994, 0.6127, 0.6806], ["H", "4c", 0.103, 0.4017, 0.8897], ["H", "4c", 0.1889, 0.9157, 0.5208], ["H", "4c", 0.2431, 0.3435, 0.8743], ["S", "4c", 0.1746, 0.2839, 0.1709], ["Br", "4c", 0.1598, 0.6704, 0.2537]], "relaxed_in": "r²SCAN+rVV10", "starting_structure": "a measured one from the Crystallography Open Database"}, "values": {"r²SCAN_gap_without_the_coupling_eV": 3.53, "r²SCAN_gap_with_the_coupling_eV": 3.52, "valence_top_at": "near k = (0, 0.61, 0.08)", "conduction_bottom_at": "near k = (0.79, 0.13, −0.33)", "valence_spin_splitting_meV": 4, "conduction_spin_splitting_meV": 6, "conduction_spin_splitting_coefficient_α_eV_Å": "under 0.05"}, "ground_state": {"method": "r²SCAN+rVV10", "program": "dft", "energy_above_hull_meV_per_atom": 292, "magnetic_order": "none"}, "notes_on_the_results": {"notes": ["Without the coupling, neither edge is a threefold level that lies clear of the other bands, so no split-off energy is given.", "Spins at the valence edge: the band's two branches lie 4.0 meV apart. The edge is a valley away from the k-points at which time reversal makes them meet, so it has no linear coefficient.", "Spins at the conduction edge: the band's two branches lie 6.1 meV apart. The edge lies 0.179 Å⁻¹ from the zone-boundary point k = (1, 0, −0.5), where time reversal makes them meet, and 3.1 meV lower than the band there. Near that point they have no splitting that is linear in k, or one with a coefficient under 0.05 eV Å. The fit gives about 0.032, which is too small to be resolved here.", "The remaining notes are on the crystal's structure and ground state.", "Its volume ends 8% smaller than in the measured structure from which it began. The calculation leaves out thermal and zero-point expansion."]}, "run_times": {"this_property": ["r²SCAN single point (43 atoms, 24 k-points): 23 s on 4 vCPUs (AMD EPYC).", "r²SCAN single point (43 atoms, 100 k-points): 25 s on 16 vCPUs (AMD EPYC).", "r²SCAN single point with band energies, 2 runs (43 atoms, 24 k-points): 24 s (bands at 36 k-points) and 25 s (bands at 44 k-points) on 16 vCPUs (AMD EPYC).", "r²SCAN+SOC single point with band energies (43 atoms, 24 k-points, with a search for the band edges over many further k-points): 93 s on 16 vCPUs (AMD EPYC).", "Together these used 46 vCPU-minutes."]}}